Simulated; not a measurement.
{"formula": "VO2F", "space_group": "Cc", "property": "elastic stiffness", "method": {"name": "r²SCAN, from the stresses under strains of about 1% with the atoms relaxed, at 0 K", "program": "dft", "known_error": "In our tests of r²SCAN on semiconductors and insulators without moments, the bulk modulus was typically 6% from the measured one (167 crystals), and the shear modulus 4%, mostly too high (57)."}, "notes": ["The constants are the independent ones, in Voigt's notation, with x along a and y in the plane of a and b.", "The first three moduli are a polycrystal's, as Hill's means of Reuss's and Voigt's bounds, and they give the sound speeds and the Debye temperature. The hydrostatic bulk modulus is a single crystal's, in the limit of zero pressure. The minimum conductivity is Cahill's estimate of what vibrations alone would carry in the same solid fully disordered, at high temperature, and isn't the crystal's.", "An elastically stable crystal can still have unstable vibrations.", "The remaining notes are on the crystal's structure and ground state.", "The gap in r²SCAN is typically 20 to 30% too narrow, by our tests."], "caution": "Some of these results are doubtful; see the notes after them.", "structure": {"cell": {"a": 8.98, "b": 4.993, "c": 5.162, "beta": 122.59}, "sites": [["V", "4a", 0, 0.2336, 0], ["O", "4a", -0.0011, 0.0371, 0.7016], ["O", "4a", 0.2006, 0.3321, 0.1955], ["F", "4a", 0.4137, 0.0355, 0.6915]], "relaxed_in": "r²SCAN", "starting_structure": "a calculated one from the Materials Project"}, "values": {"bulk_modulus_GPa": 29.2, "shear_modulus_GPa": 42.5, "young_modulus_GPa": 85.9, "poisson_ratio": 0.01, "elastically_stable": true, "elastic_constants_GPa": {"C11": 57.8, "C12": -13.5, "C13": 22.6, "C22": 73.0, "C23": 16.3, "C33": 132, "C44": 66.4, "C55": 31.0, "C66": 64.4, "C15": -11.5, "C25": -0.8, "C35": -13.9, "C46": -29.2}, "density_g_per_cm3": 3.47, "hydrostatic_bulk_modulus_GPa": 23.7, "bulk_modulus_bounds_GPa": [23.7, 34.8], "shear_modulus_bounds_GPa": [36.8, 48.2], "universal_anisotropy_index": 2.0, "bulk_over_shear_modulus": 0.69, "young_moduli_along_x_y_z_GPa": [47.5, 65.9, 114], "linear_compressibilities_along_x_y_z_per_TPa": [22.3, 17.3, 2.67], "longitudinal_sound_speed_km_per_s": 4.97, "transverse_sound_speed_km_per_s": 3.5, "mean_sound_speed_km_per_s": 3.8, "debye_temperature_K": 491, "minimum_lattice_thermal_conductivity_W_per_m_K": 1.3}, "ground_state": {"method": "r²SCAN", "program": "dft", "energy_above_hull_meV_per_atom": 3, "magnetic_order": "none"}, "notes_on_the_results": {"notes": ["The crystal is so anisotropic that its polycrystal's bulk modulus, and what follows from that, is only a rough guide."]}, "run_times": {"this_property": ["r²SCAN relaxation in a fixed cell for the elastic constants, 5 runs (8 atoms, 180 k-points): from 16 s (3 steps) to 29 s (7 steps) on 4 vCPUs (AMD EPYC), summing to 2.0 min.", "r²SCAN relaxation in a fixed cell for the elastic constants, 4 runs (8 atoms, 180 k-points): from 15 s (8 steps) to 21 s (7 steps) on 16 vCPUs (AMD EPYC), summing to 70 s.", "Together these used 27 vCPU-minutes."]}}